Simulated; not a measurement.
{"formula": "NiPa4O10", "space_group": "P-1", "property": "band gap", "method": {"name": "HSE06, without phonons or spin–orbit coupling", "program": "dft", "known_error": "In our tests on 44 magnetic insulators of 3d metals, HSE06 missed the measured gap, mostly an edge of absorption, by 0.7 eV on average, and was usually too wide."}, "notes": ["The least direct gap is taken within one spin.", "Spin–orbit coupling, which is left out, splits the 5f bands of protactinium, and may change this gap markedly.", "HSE06's band edges were sought on its k-mesh, at points where the ground state's bands lie at or near their edges, and where its own levels pointed to a narrower gap. So a place that symmetry doesn't fix is usually taken from those bands, and is only rough.", "HSE06 can hold up moments and open a false gap in a compound that is really a metal, as many with one d electron or a mixed valence are.", "HSE06 with spin–orbit coupling isn't set up here for magnets.", "Coordinates of k are in the reciprocal axes of the conventional cell.", "The remaining notes are on the crystal's structure and ground state.", "Few compounds of Pa have been made, so a missing competing phase is likelier than usual.", "r²SCAN+U can choose the wrong magnetic order, or give one to a crystal that really has none.", "With a U, an order of the d orbitals can distort a crystal far more than it really does."], "caution": "Some of these results are doubtful; see the notes after them.", "structure": {"cell": {"a": 5.381, "b": 6.5, "c": 6.568, "alpha": 81.13, "beta": 66.25, "gamma": 67.47}, "sites": [["Ni", "1a", 0, 0, 0], ["Pa", "2i", 0.1969, 0.3982, 0.1921], ["Pa", "2i", 0.3962, 0.8076, 0.3988], ["O", "2i", 0.0385, 0.0937, 0.3012], ["O", "2i", 0.1391, 0.2985, 0.8963], ["O", "2i", 0.2435, 0.5063, 0.5067], ["O", "2i", 0.3829, 0.6807, 0.1086], ["O", "2i", 0.4943, 0.8841, 0.6818]], "relaxed_in": "r²SCAN+U (U = 2.4 eV on Ni)", "starting_structure": "a calculated one from the Alexandria database"}, "values": {"band_gap_eV": 0.26, "gap_type": "indirect", "valence_top_at": "near k = (−0.17, 0.4, 0.4)", "conduction_bottom_at": "zone-boundary point k = (0, 0.5, 0)", "least_direct_gap_eV": 0.43, "least_direct_gap_at": "near k = (0.55, 0.44, 0.46)", "band_gap_with_spin_orbit_eV": null, "sizes_of_the_largest_moments_within_atomic_spheres_μB": {"Ni": 1.02, "Pa": 0.51}}, "ground_state": {"method": "r²SCAN+U", "program": "dft", "energy_above_hull_meV_per_atom": 130, "band_gap_eV": 0.0, "band_gap_with_spin_orbit_eV": 0.0, "magnetic_order": "ferrimagnetic"}, "notes_on_the_results": {"notes": ["Both edges belong to the spin of the negative moments.", "HSE06's state is the lower of two that were found with the d or f orbitals filled differently, by 2 meV per atom.", "The remaining notes are on the crystal's structure and ground state.", "The crystal's relaxation began in space group I4/m with 15 atoms in the primitive cell, and didn't keep that symmetry.", "The lowest calculated mixture of competing phases rests on the fitted energy of Ni, with which that metal's compounds are usually off by 0.1 eV for each of its atoms, and seldom by over 0.3. Alloys and other metal-rich compounds of Ni are left out in r²SCAN+U, and one of them might lower the mixture.", "The ground state's Fermi level lies about 0.4 eV above a gap of about 1.7 eV, with 2 electrons between them for every 15 atoms. r²SCAN puts the filled 5f levels of protactinium too high and the empty ones too low, which can close a gap, and then makes its magnetic order unreliable.", "The crystal comes out as a metal with its U, which suits insulators: a U favours moments, and an order of charges or orbitals that would open a gap can be missed.", "Spin–orbit coupling takes the ground state's density of states at the Fermi level from 0.55 to 0.85 per eV per atom. So large a change may come from a sharp peak, and is then unreliable."]}, "run_times": {"this_property": ["HSE06 single point with band energies, 4 runs (15 atoms, 80 k-points, spin-polarised): from 8.9 min (bands at 13 k-points) to 39 min (bands at 17 k-points) on 16 vCPUs (AMD EPYC), summing to 1.9 h.", "PBEsol+U single point, with its SCF unconverged (15 atoms, 3×3×3 k-mesh, spin-polarised): 5.9 min on 4 vCPUs (Intel Xeon).", "PBEsol+U single point, 2 runs (15 atoms, 3×3×3 k-mesh, spin-polarised): 72 s to 8.8 min each on 4 vCPUs (Intel Xeon).", "PBEsol+U search for the lowest filling of the orbitals (15 atoms, 3×3×3 k-mesh, spin-polarised, light settings): 18 min on 4 vCPUs (Intel Xeon).", "Together these used 33 vCPU-hours."]}}